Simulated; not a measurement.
{"series": "Core levels after adsorption of single atoms on hydroxylated α-Al₂O₃(0001), with 15.3 bridging OH per nm²", "what_changes": "the element", "about": "These values are gathered from the members' own records, and the series may have further members that aren't given here. A pair of members is compared in the methods that have both. The methods disagree on it if two put it in opposite orders, each by more than any stated margin, and it's otherwise too close to tell if one is within that margin. Signs are counted likewise. A percentage is null where the mean size is within the margin. Agreement between methods doesn't show that they're right.", "quantities": [{"quantity": "shift from the substrate's own line, of a surface atom that the species has changed, in eV", "methods_and_checks": ["Plane-wave PAW DFT in VASP 6.6.1, as the difference of total energies with and without a core hole, corrected on a surface for the hole's periodic images. Each functional takes the same structure, which r²SCAN+rVV10 in our DFT code relaxed, mostly from a learned potential's proposal. Each element's binding energies are tied to one measured line, so the functionals' agreement on their size shows little, and it's their changes between members that test them. The runs have a frozen core, and on our test molecules r²SCAN's 2p shifts of Al, Si, P and S were on average 6 to 7% larger than all-electron PySCF's, by up to 0.6 eV, and some metals' were off by as large a share or more. A small shift whose initial- and final-state parts nearly cancel can be off by a larger one. A member with unlike atoms of an element gives the sort that its note names. Unless the quantity names an element, that atom can be of another element from one member to the next, as the one that binds comes first. Outside metals each face has its own zero, its vacuum level, so a change of binding energy between faces includes that of their potentials, and spectra wouldn't show it as it stands. Members can differ in their site and coverage, and their own records have the known errors."], "members": [{"member": "O", "note": "1s of surface O bonded to H and 2 Al, and to O of the species", "r²SCAN": 3.79, "HSE06": 3.77, "PBEsol": 3.77}, {"member": "S", "note": "1s of surface O bonded to H and 2 Al, and to S of the species; its sort is unchecked against measurements", "r²SCAN": 3.16, "HSE06": 3.11, "PBEsol": 3.04}], "agreement": {"margin": 0.1, "all methods": {"on_each_member's_sign": {"agree": 2, "disagree": 0}, "on_each_pair's_order": {"agree": 1, "disagree": 0}}, "HSE06 against r²SCAN": {"on_each_member's_sign": {"agree": 2, "disagree": 0}, "on_each_pair's_order": {"agree": 1, "disagree": 0}, "mean_difference": -0.035, "mean_absolute_difference_as_percent_of_the_mean_size": 1.0, "mean_absolute_difference_in_changes_between_members_as_percent_of_their_mean_size": 4.8}, "PBEsol against r²SCAN": {"on_each_member's_sign": {"agree": 2, "disagree": 0}, "on_each_pair's_order": {"agree": 1, "disagree": 0}, "mean_difference": -0.07, "mean_absolute_difference_as_percent_of_the_mean_size": 2.0, "mean_absolute_difference_in_changes_between_members_as_percent_of_their_mean_size": 15.9}}}]}